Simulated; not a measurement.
{"formula": "Ca4Fe3CrO10", "space_group": "P2_1/c", "property": "electric field gradients and quadrupole couplings", "method": {"name": "r²SCAN+U (U = 2.5 eV on Fe and 1 eV on Cr)", "program": "dft", "known_error": "In our tests on 74 crystals, none a known magnet or with a U, 83 quadrupole couplings lay typically 10% from the measured ones, but small ones can be far off, and in four salts with nearly degenerate d orbitals Fe's Mössbauer splittings were mostly 1.6 to 3 times too large."}, "notes": ["The gradients are for atoms at rest. Vzz is the tensor's principal value of largest size. A coupling is the size of eQVzz/h, for the isotope's tabulated quadrupole moment Q (Stone, IAEA, INDC(NDS)-0833, 2021). A site's number counts its element's sites in the structure's order.", "The gradients are those of the magnetic state, whose order, uneven filling of the orbitals or slight distortion can give a site a gradient or an asymmetry that the structure's symmetry forbids. Where it makes a site's atoms differ, the largest is given. An NQR line leaves out the hyperfine field of that order, which would split it.", "The remaining notes are on the crystal's structure and ground state.", "In our tests on oxides, the gap in r²SCAN with a U missed measured ones by 0.5 eV on average, and was about as often too wide as too narrow.", "r²SCAN+U can choose the wrong magnetic order, or give one to a crystal that really has none."], "values": {"sites": {"Ca1": {"Vzz_1e21_V_per_m2": 2.84, "asymmetry": 0.51, "isotope": "43Ca", "quadrupole_coupling_size_MHz": 2.8, "highest_NQR_line_MHz": 0.584}, "Ca2": {"Vzz_1e21_V_per_m2": 2.98, "asymmetry": 0.44, "isotope": "43Ca", "quadrupole_coupling_size_MHz": 2.94, "highest_NQR_line_MHz": 0.618}, "Fe1": {"Vzz_1e21_V_per_m2": 7.14, "asymmetry": 0.23}, "Fe2": {"Vzz_1e21_V_per_m2": -7.21, "asymmetry": 0.15}, "Cr": {"Vzz_1e21_V_per_m2": 4.48, "asymmetry": 0.27, "isotope": "53Cr", "quadrupole_coupling_size_MHz": 16.2, "highest_NQR_line_MHz": 8.22}, "O1": {"Vzz_1e21_V_per_m2": 4.51, "asymmetry": 0.33, "Vzz_axis": "at 28° to its shortest bond (to Fe)", "isotope": "17O", "quadrupole_coupling_size_MHz": 2.79, "highest_NQR_line_MHz": 0.821}, "O2": {"Vzz_1e21_V_per_m2": 4.59, "asymmetry": 0.16, "Vzz_axis": "towards a neighbouring Cr", "isotope": "17O", "quadrupole_coupling_size_MHz": 2.84, "highest_NQR_line_MHz": 0.848}, "O3": {"Vzz_1e21_V_per_m2": 4.5, "asymmetry": 0.15, "Vzz_axis": "towards a neighbouring Fe", "isotope": "17O", "quadrupole_coupling_size_MHz": 2.78, "highest_NQR_line_MHz": 0.832}, "O4": {"Vzz_1e21_V_per_m2": 4.49, "asymmetry": 0.34, "Vzz_axis": "at 25° to its shortest bond (to Fe)", "isotope": "17O", "quadrupole_coupling_size_MHz": 2.78, "highest_NQR_line_MHz": 0.816}, "O5": {"Vzz_1e21_V_per_m2": 4.44, "asymmetry": 0.71, "Vzz_axis": "at 25° to its shortest bond (to Fe)", "isotope": "17O", "quadrupole_coupling_size_MHz": 2.75, "highest_NQR_line_MHz": 0.764}}}, "structure": {"cell": {"a": 5.587, "b": 5.425, "c": 15.642, "beta": 110.85}, "sites": [["Ca", "4e", 0.0845, 0.0262, 0.6076], ["Ca", "4e", 0.3711, 0.0256, 0.8927], ["Fe", "2a", 0, 0, 0], ["Fe", "4e", 0.3164, 0.5547, 0.7516], ["Cr", "2d", 0.5, 0, 0.5], ["O", "4e", 0.0641, 0.0298, 0.1423], ["O", "4e", 0.2497, 0.7299, 0.0179], ["O", "4e", 0.2874, 0.2319, 0.0178], ["O", "4e", 0.2917, 0.0253, 0.3637], ["O", "4e", 0.3762, 0.5977, 0.2499]], "relaxed_in": "r²SCAN+U (U = 2.5 eV on Fe and 1 eV on Cr)", "starting_structure": "a calculated one from the Materials Project"}, "ground_state": {"method": "r²SCAN+U", "program": "dft", "energy_above_hull_meV_per_atom": 9, "magnetic_order": "antiferromagnetic"}, "notes_on_the_results": {"notes": ["By Löwdin's projections, O1's p orbital along the axis of Vzz holds 1.65 electrons, and the two across it 1.74 each on average; O2's p orbital along the axis of Vzz holds 1.64 electrons, and the two across it 1.74 each on average; O3's p orbital along the axis of Vzz holds 1.64 electrons, and the two across it 1.74 each on average. These counts move charge from anions to cations, so they compare only between sites with like neighbours, and to about 0.03 electron. In our tests an imbalance of under 0.2 electron followed the gradient poorly."]}, "run_times": {"this_property": ["r²SCAN+U single point with electric field gradients (36 atoms, 100 k-points, spin-polarised): 1.7 min on 16 vCPUs (AMD EPYC).", "r²SCAN+U single point (36 atoms, 100 k-points, spin-polarised): 2.2 min on 16 vCPUs (AMD EPYC).", "Together these used 63 vCPU-minutes."]}}